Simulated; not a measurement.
{"formula": "SnO2", "space_group": "P4_2/mnm", "property": "point defect", "of": {"defect": "Nb on Sn's site"}, "method": {"name": "HSE06 supercell at one k-point, with the atoms held where r²SCAN left them after a search in PBEsol, and corrected for its size", "program": "VASP 6.6.1, with our DFT code for the band gap and the permittivities, and pydefect 0.10.1 for the correction", "known_error": "Twenty donors' levels were 0.13 eV from measured ones on average, but the eight deeper than 0.1 eV were 0.3 off and the worst 1.2."}, "notes": ["Charges from +1 to −1 were calculated, in a supercell of 72 atoms whose images lie 9.5 Å apart. There, at one mean-value k-point, away from Γ, VASP relaxed eight defect structures with PBEsol, and then, with r²SCAN, the best at each charge that the defect held. A relaxation stops, often at its first step in the second functional, once it is predicted to gain under 4 meV more in the first or 8 meV in the second, and that gain is counted. One that runs out of steps may have up to 50 meV left. The size correction (after Kumagai and Oba) uses a static permittivity of 9.6 to 11.9 by axis.", "Only the nearest neighbours are listed, so longer bonds may be left out.", "The remaining notes are on the crystal's structure and ground state.", "The gap of an oxide of Zn, Cd, In or tetravalent Sn in r²SCAN is often half the real one."], "caution": "Some of these results are doubtful; see the notes after them.", "structure": {"cell": {"a": 4.76, "c": 3.201}, "sites": [["Sn", "2a", 0, 0, 0], ["O", "4f", 0.3059, 0.3059, 0]], "relaxed_in": "r²SCAN", "starting_structure": "a calculated one from the Materials Project"}, "values": {"host_band_gap_eV": 2.84, "stable_charges": [1, 0], "further_charges_may_be_stable": true, "transition_levels": [{"charges": "+1/0", "above_valence_band_eV": 2.82, "below_conduction_band_eV": 0.03, "kind": "shallow donor"}]}, "ground_state": {"method": "r²SCAN", "program": "our DFT code", "energy_above_hull_meV_per_atom": 0, "magnetic_order": "none"}, "notes_on_the_results": {"notes": ["VASP then ran HSE06 on two of the defect's structures and on the perfect cell, with the atoms held. Those are the states that were stable in r²SCAN or might become so, and the hybrid hasn't tested any other charge. The valence-band top is the perfect cell's highest level, moved by r²SCAN's step from its k-point to the true top, and the gap of 2.8 eV is HSE06's by our DFT code. These values leave out spin–orbit coupling, which hardly changes the ground state's gap.", "As the Fermi level rises through the gap, the defect's charge goes from +1 to 0. (+1/0) is shallow: no deeper state of its electron was found, and a hydrogen-like model with a calculated band mass of 0.22 free-electron masses binds it by roughly 0.025 eV. No negative state was found to be stable in the gap (but no starting structure put a second electron into the first one's distortion).", "Counting from the valence-band top, the study from r²SCAN's energies, in the same gap, has (+1/0) at 2.65 eV. That study's energy at a charge of 0 isn't plain r²SCAN's, whose self-interaction tends to spread a carrier. The trapped electron's energy is taken from its orbital, as calculated in the same structure without that carrier.", "At a charge of +1, it has 6 O at 2.02 Å, where Sn had 6 O at 2.06 Å.", "Where Nb has a partly filled d or f shell, its levels are less sure, since its structures and spins are r²SCAN's, and a hybrid too can misplace such a shell. At a charge of −1 the extra electrons spread widely from each of the search's usual starting structures that settled in PBEsol, whose conduction band lies too low. So four distorted starting structures were relaxed again at a k-point where that band lies 1.65 eV higher. None gave a settled structure with those electrons localised in the gap. A DX centre isn't ruled out.", "A shallow level's depth isn't the hybrid's own, since the model takes its mass and permittivity from the study in r²SCAN. HSE06 often makes so wide a gap too narrow, by a few tenths of an eV or, in the widest, by over 2 eV, so levels may lie further from one edge or both than is given, and one just inside the true gap may be missed.", "The remaining notes are on the crystal's structure and ground state.", "The crystal's relaxation began in space group Pnnm with 6 atoms in the primitive cell, and ended within 0.03 Å of the higher symmetry of space group P4_2/mnm."]}, "run_times": {"this_property": ["Our DFT code, r²SCAN single point (6 atoms, 175 k-points): 5 s on 4 vCPUs (AMD EPYC).", "Our DFT code, HSE06 single point (6 atoms, 175 k-points): 10 s on 16 vCPUs (AMD EPYC).", "Our DFT code, r²SCAN single point with band energies (6 atoms, 250 k-points, bands at 4 k-points): 5 s on 4 vCPUs (AMD EPYC).", "Our DFT code, r²SCAN DFPT Γ-point phonons, permittivity and Born charges with their ground state (6 atoms, 192 k-points, further k-points of its own for the field's response): 42 s on 4 vCPUs (AMD EPYC).", "pydefect, finite-size charge corrections, 13 runs: 2 to 4 s each on 4 vCPUs, summing to 34 s.", "Its runs, timed or not, include those on the perfect crystal, and the semilocal search for the defect's structures."]}}